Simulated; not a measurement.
{"formula": "C14H19IN2", "space_group": "P-1", "property": "effective masses", "method": {"name": "r²SCAN+rVV10 without spin–orbit coupling or phonons, as the bare bands' conductivity masses, averaged over each edge's carriers at 300 K", "program": "The DFT code and BoltzTraP2 26.3.1"}, "notes": ["A carrier's mass is the harmonic mean over directions.", "The distance to the next band is the least at one k-point, among the states within 0.1 eV of the edge.", "A density-of-states mass gives the effective density of states at 300 K, and can lie under the conductivity mass where a band isn't parabolic.", "Spin–orbit coupling on its heavy atoms can change the masses markedly.", "Coordinates of k are in the reciprocal axes of the conventional cell.", "The remaining notes are on the crystal's structure and ground state.", "In a crystal of molecules, the gap in r²SCAN+rVV10 was typically 35 to 45% narrower than by G₀W₀ in our tests.", "With spin–orbit coupling a gap in r²SCAN+rVV10 is usually too narrow, so it needn't be nearer the real one than the gap without."], "caution": "Some of these results are doubtful; see the notes after them.", "structure": {"cell": {"a": 8.172, "b": 9.303, "c": 10.062, "alpha": 86.39, "beta": 84.99, "gamma": 64.24}, "sites": [["C", "2i", 0.0354, 0.1124, 0.1444], ["C", "2i", 0.038, 0.965, 0.1834], ["C", "2i", 0.1233, 0.0523, 0.8037], ["C", "2i", 0.1295, 0.7581, 0.8804], ["C", "2i", 0.1423, 0.6146, 0.4761], ["C", "2i", 0.1818, 0.7507, 0.5169], ["C", "2i", 0.1906, 0.4698, 0.1556], ["C", "2i", 0.2098, 0.131, 0.1271], ["C", "2i", 0.2434, 0.3388, 0.2568], ["C", "2i", 0.2871, 0.9233, 0.8312], ["C", "2i", 0.2905, 0.7757, 0.8692], ["C", "2i", 0.2955, 0.1085, 0.364], ["C", "2i", 0.3196, 0.4753, 0.4311], ["C", "2i", 0.3269, 0.2013, 0.4475], ["H", "2i", 0.0564, 0.8565, 0.5413], ["H", "2i", 0.0489, 0.6544, 0.3956], ["H", "2i", 0.0416, 0.5351, 0.157], ["H", "2i", 0.0768, 0.5744, 0.5602], ["H", "2i", 0.1232, 0.1669, 0.7761], ["H", "2i", 0.133, 0.6423, 0.9084], ["H", "2i", 0.1676, 0.8637, 0.1998], ["H", "2i", 0.2095, 0.2106, 0.0427], ["H", "2i", 0.2589, 0.7822, 0.4354], ["H", "2i", 0.2616, 0.7163, 0.6047], ["H", "2i", 0.2426, 0.4235, 0.0557], ["H", "2i", 0.2461, 0.5534, 0.175], ["H", "2i", 0.3085, -0.0118, 0.375], ["H", "2i", 0.3258, 0.0151, 0.1104], ["H", "2i", 0.3666, 0.1826, 0.5491], ["H", "2i", 0.3957, 0.5141, 0.3537], ["H", "2i", 0.4102, 0.9409, 0.8248], ["H", "2i", 0.4166, 0.6744, 0.8925], ["H", "2i", 0.4037, 0.4253, 0.5158], ["N", "2i", 0.2448, 0.195, 0.2463], ["N", "2i", 0.2948, 0.3431, 0.3792], ["I", "2i", 0.404, 0.3102, 0.7981]], "relaxed_in": "r²SCAN+rVV10", "starting_structure": "a measured one from the Crystallography Open Database"}, "values": {"electron_mass_mₑ": 13, "electron_masses_by_direction_mₑ": {"at 14° from [110]": 7.5, "at 19° from [1−10]": 14, "at 18° from the normal to the ab plane": 33}, "electron_density_of_states_mass_mₑ": 10, "effective_density_of_conduction_states_at_300_K_per_cm3": 8.5e+20, "conduction_bottom_at": "Γ", "distance_to_the_next_conduction_band_eV": 0.0, "hole_mass_mₑ": 22, "hole_masses_by_direction_mₑ": {"at 16° from the normal to the ac plane": 15, "at 20° from a": 25, "at 21° from c": 34}, "hole_density_of_states_mass_mₑ": 13, "effective_density_of_valence_states_at_300_K_per_cm3": 1.2e+21, "valence_top_at": "zone-boundary point k = (0.5, 0.5, 0.5)", "distance_to_the_next_valence_band_eV": 0.0}, "ground_state": {"method": "r²SCAN+rVV10", "program": "dft", "energy_above_hull_meV_per_atom": 129, "magnetic_order": "none"}, "notes_on_the_results": {"notes": ["The valence band comes within 0.02 eV of its top at Γ too.", "With spin–orbit coupling the conduction bottom is at a point near k = (0.06, 0.12, 0.27), so the electrons' masses may differ from these."], "on_the_method": {"known_error": "We have no test on crystals of molecules or on bands as narrow as its electrons' and holes', whose masses depend strongly on the functional, and whose real carriers often hop as small polarons."}}, "run_times": {"this_property": ["r²SCAN+rVV10 single point with band energies, 5 runs (72 atoms, 18 k-points): from 10 s (bands at 42 k-points) to 97 s (bands at 294 k-points) on 16 vCPUs, summing to 3.7 min.", "BoltzTraP2, band interpolation and Boltzmann transport (72 atoms, 12 bands, 300 irreducible k-points): 3 s on 4 vCPUs (Intel Xeon).", "Together these used 59 vCPU-minutes."]}}